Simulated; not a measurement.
{"formula": "C13H9BF2N2O", "space_group": "Cc", "property": "band gap under pressure", "method": {"name": "r²SCAN+rVV10, from cells of slightly less and more volume with the shape and atoms relaxed, at 0 K", "program": "dft", "known_error": "In our tests of r²SCAN on nine mostly stiff crystals without moments, the gap's dE/d ln V was on average 1.0 eV from the measured one and its dE/dP 7 meV per GPa, though a soft crystal's error per GPa can be many times that."}, "notes": ["Its molecules, chains or layers are only weakly bound to one another, so the modulus, and any slope per GPa, is rough."], "caution": "The crystal's structure or ground state is in some doubt; see the notes after the results.", "values": {"gap_slope_with_pressure_meV_per_GPa": -156, "gap_slope_with_log_volume_eV": 1.42, "least_direct_gap_slope_with_log_volume_eV": 1.42, "hydrostatic_bulk_modulus_GPa": 9.1}, "structure": {"cell": {"a": 16.479, "b": 9.824, "c": 7.192, "beta": 111.57}, "sites": [["C", "4a", 0, 0.0225, 0], ["C", "4a", 0.0378, 0.1027, 0.5855], ["C", "4a", 0.1215, 0.075, 0.7192], ["C", "4a", 0.1331, 0.0658, 0.2162], ["C", "4a", 0.2275, 0.3402, 0.6138], ["C", "4a", 0.2602, 0.4614, 0.6955], ["C", "4a", 0.3253, 0.2501, 0.1425], ["C", "4a", 0.3426, 0.1119, 0.138], ["C", "4a", 0.3536, 0.4492, 0.7667], ["C", "4a", 0.3695, 0.3183, 0.7217], ["C", "4a", 0.3974, 0.3089, 0.2959], ["C", "4a", 0.4174, 0.4455, 0.3563], ["C", "4a", 0.4245, 0.0884, 0.2868], ["H", "4a", 0.0063, 0.2008, 0.5565], ["H", "4a", 0.1676, 0.1471, 0.8132], ["H", "4a", 0.1624, 0.3018, 0.5404], ["H", "4a", 0.1891, 0.1271, 0.3004], ["H", "4a", 0.2223, 0.4523, 0.2078], ["H", "4a", 0.2687, 0.3041, 0.0449], ["H", "4a", 0.3022, 0.0356, 0.0391], ["H", "4a", 0.4283, 0.2637, 0.7369], ["H", "4a", 0.462, -0.0045, 0.3269], ["B", "4a", 0.047, 0.2777, 0.0486], ["O", "4a", 0.2941, 0.2518, 0.6281], ["N", "4a", 0.0609, 0.1239, 0.0856], ["N", "4a", 0.4571, 0.2057, 0.3809], ["F", "4a", 0.0479, 0.3421, 0.224], ["F", "4a", 0.1119, 0.3337, -0.0079]], "relaxed_in": "r²SCAN+rVV10", "starting_structure": "a measured one from the Crystallography Open Database"}, "ground_state": {"method": "r²SCAN+rVV10", "program": "dft", "energy_above_hull_meV_per_atom": 270, "band_gap_eV": 1.85, "magnetic_order": "none"}, "notes_on_the_results": {"notes": ["With 2% less and more volume (steps of 0.02 in ln V), and the shape and atoms relaxed, the pressure changes by +0.20 and −0.17 GPa, which is a bulk modulus of 9.1 GPa. Each 1% of volume changes a by 0.40%, b by 0.27% and c by 0.51%, and the angles too.", "The r²SCAN+rVV10 gap changes by −31 meV when squeezed and by +26 meV when stretched, so dE/d ln V is 1.42 eV and dE/dP is −156.1 meV per GPa.", "The gap stays direct, so the least direct gap has nearly the same slope.", "The remaining notes are on the crystal's structure and ground state.", "Its volume ends 5% smaller than in the measured structure from which it began. The calculation leaves out thermal and zero-point expansion.", "In our tests on crystals of molecules, so narrow a gap in r²SCAN+rVV10 was typically 25 to 40% narrower than HSE06's, which may itself be too narrow."]}, "run_times": {"this_property": ["r²SCAN+rVV10 relaxation in a fixed cell, 9 runs (56 atoms, 72 k-points): from 29 s (1 step) to 3.0 min (9 steps) on 16 vCPUs (Intel Xeon), summing to 16 min.", "r²SCAN+rVV10 single point with band energies, 3 runs (56 atoms, 24 k-points): from 27 s (bands at 44 k-points) to 45 s (bands at 30 k-points) on 16 vCPUs, summing to 1.7 min.", "Together these used 4.6 vCPU-hours."]}}